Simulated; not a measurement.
{"formula": "CuMn2(AsO4)2", "space_group": "P-1", "property": "effective masses", "method": {"name": "r²SCAN+U without spin–orbit coupling or phonons, as the bare bands' conductivity masses, averaged over each edge's carriers at 300 K", "program": "The DFT code and BoltzTraP2 26.3.1"}, "notes": ["A carrier's mass is the harmonic mean over directions.", "The distance to the next band is the least at one k-point, among the states within 0.1 eV of the edge.", "The moments are held in their order, which a real crystal may have lost at 300 K. Another order, even of nearly the same energy, can halve or double a heavy mass.", "Values are capped at 50 mₑ. A heavier mass is only rough, and the interpolation's noise can make it far too light.", "These masses can depend strongly on the U, and with the same U two codes differed by a quarter in one of our tests. Real carriers in such a crystal may hop as small polarons, which are left out.", "The remaining notes are on the crystal's structure and ground state.", "r²SCAN+U can choose the wrong magnetic order, or give one to a crystal that really has none."], "caution": "Some of these results are doubtful; see the notes after them.", "structure": {"cell": {"a": 5.063, "b": 5.498, "c": 6.803, "alpha": 69.66, "beta": 86.63, "gamma": 69.14}, "sites": [["Cu", "1a", 0, 0, 0], ["Mn", "2i", 0.2723, 0.2435, 0.3099], ["As", "2i", 0.3705, 0.3478, 0.778], ["O", "2i", 0.1563, 0.6753, 0.6583], ["O", "2i", 0.2329, 0.2063, 0.0074], ["O", "2i", 0.3068, 0.6476, 0.1635], ["O", "2i", 0.4007, 0.152, 0.6279]], "relaxed_in": "r²SCAN+U (U = 1.7 eV on Mn)", "starting_structure": "a calculated one from the Open Quantum Materials Database"}, "values": {"electron_mass_mₑ": 5.8, "electron_masses_by_direction_mₑ": {"at 11° from [110]": 2.5, "at 16° from [1−10]": 9.4, "normal to the ab plane": "over 50"}, "electron_density_of_states_mass_mₑ": 8.3, "effective_density_of_conduction_states_at_300_K_per_cm3": 6e+20, "distance_to_the_next_conduction_band_of_its_spin_eV": 2.6, "hole_mass_mₑ": 9.6, "hole_masses_by_direction_mₑ": {"at 9° from the normal to the bc plane": 4.3, "at 8° from b": 14, "at 3° from the normal to the ab plane": "over 50"}, "hole_density_of_states_mass_mₑ": 7.9, "effective_density_of_valence_states_at_300_K_per_cm3": 5.6e+20, "distance_to_the_next_valence_band_of_its_spin_eV": 0.05}, "ground_state": {"method": "r²SCAN+U", "program": "dft", "energy_above_hull_meV_per_atom": 0, "magnetic_order": "antiferromagnetic"}, "notes_on_the_results": {"notes": ["Electrons: 2.45 mₑ at 11° from [110], 9.39 at 16° from [1−10] and 21000 normal to the ab plane, with a harmonic mean of 5.84. Their density-of-states mass, with all bands and valleys, is 8.28 mₑ. At the edge's own wavevector, the next band of its spin lies 3.43 eV higher. Among the states within 0.1 eV of the edge, that vertical distance falls to about 2.60 eV.", "Holes: 4.32 mₑ at 9° from the normal to the bc plane, 14.3 at 8° from b and 84 at 3° from the normal to the ab plane, with a harmonic mean of 9.58. Their density-of-states mass, with all bands and valleys, is 7.88 mₑ. At the edge's own wavevector, the next band of its spin lies 0.19 eV lower. Among the states within 0.1 eV of the edge, that vertical distance falls to about 0.05 eV.", "The gap of these bands, 1.09 eV, is well under HSE06's, 2.71, but HSE06 can overstate the gaps of such compounds, so either may be the nearer.", "The magnetic cell is twice as large as the crystal's primitive cell. That folds the bands, so the next band can be the same one, brought from another wavevector.", "The remaining notes are on the crystal's structure and ground state.", "The crystal has moments on Cu, which has no U, and in our tests on such compounds the gap in r²SCAN+U was typically a third of HSE06's."], "on_the_method": {"known_error": "We have no test on magnets or on bands as narrow as its electrons' and holes', whose masses depend strongly on the functional and the U, and whose real carriers often hop as small polarons."}}, "run_times": {"this_property": ["r²SCAN+U single point with band energies, 5 runs (26 atoms, 140 k-points, spin-polarised): from 30 s (bands at 1 k-point) to 2.6 min (bands at 320 k-points) on 16 vCPUs (AMD EPYC), summing to 7.2 min.", "BoltzTraP2, band interpolation and Boltzmann transport (26 atoms, 6 bands, 349 irreducible k-points): 3 s on 4 vCPUs (AMD EPYC).", "Together these used 1.9 vCPU-hours."]}}